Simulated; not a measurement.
{"material": "VAu₂ on 4H-SiC(000-1)", "family": "contacts to silicon carbide", "design": {"semiconductor": "4H-SiC", "face": "(000-1)", "contact": "VAu2"}, "name": "VAu₂ on 4H-SiC(000-1)", "semiconductor": "4H-SiC", "semiconductor_face": "(000-1)", "contact": "VAu2", "contact_structure": "relaxed from COD 1510476", "contact_space_group": "Cmcm", "spin": "none, so any magnetic order is left out", "terminating_element": null, "segregated_element": null, "method": "Periodic cells of alternating semiconductor and contact, each with two interfaces and its own orientation of the contact, which takes the strain. The learned potential PET-MAD chose each cell's endings and arrangement. Our DFT code then relaxed all but the semiconductor's middle in r²SCAN (PAW, 480 eV). A barrier joins r²SCAN's Fermi level to the bulk's HSE06 band edges through the electrostatic potential in that middle, with spin–orbit coupling in the valence edge. It is the named face's, and the interface energy is the mean of that face's and the opposite one's. The interface energy is against the bulk semiconductor and the strained contact, whose strain energy is the learned potential's, at the chemical potentials given, which are in the middle of any range that is left free, and against the pure element for any added atoms. That with no reservoir has each cell at the potentials that favour it least, of those that the two crystals allow. A relaxation has settled once its forces are under 0.12 eV/Å and the next step promises under 0.03 eV, or once they are under 0.35 eV/Å and two steps have gained under 0.03 eV.", "check_against_measurements": {"summary": "This method failed its comparison with measurements on such contacts. Against 8 published barriers of cleanly laid or reacted contacts on bare 6H-SiC, it was 0.39 eV off (root mean square), and 0.18 eV too high on average. Seven more, on oxygen-covered 3C-SiC, were 0.71 eV too low. Over all 15, the difference between two contacts was 0.51 eV off, which is worse than the 0.41 eV of predicting none, and had the right sign in only 12 of 23 pairs that differ by 0.2 eV or more. Most compounds, and interface energies, are unchecked. The calculated gaps are 0.11 to 0.14 eV under the measured ones in Hara's thesis (Kyoto University). So these values are this method's, and aren't known to be a real contact's.", "properties": {}}, "notes": ["with one cell, the barrier is that of the arrangement found, and another search could give a different one", "on this polar face the barrier is rough, as the potential's slope in the semiconductor's middle is followed in a straight line to the face", "every interface is clean and at 0 K; the search lets the outer 3 to 4 Å of each crystal mix, which for a reactive metal can take up most or all of the contact, as that may be only 11 Å thick", "the search is short and can miss the lowest arrangement, and the barriers have no image lowering or band bending", "the k-mesh is shifted to leave out the zone's centre, so states at a band's very edge aren't sampled; a negative barrier means that the Fermi level lies in the band, and its size is rough", "VASP supplied the band edges' small steps from the k-mesh to the true extrema, and the spin–orbit shift", "the search could add or remove outer atoms, so the element that meets the contact needn't be the one that usually ends this face"], "electron_barrier_eV": 0.87, "hole_barrier_eV": 2.27, "hse06_band_gap_eV": 3.14, "interface_energy_J_per_m2": 1.28, "interface_energy_with_no_reservoir_J_per_m2": 1.64, "values_are": "means over the cells", "cells_without_a_result": 0, "barrier_standard_error_eV": 0.27, "barrier_standard_error_is": "from the 0.27 eV by which such a contact's cells usually scatter", "chemical_potentials_against_the_elements_eV": {"Si": -0.36, "C": -0.36, "V": 0.02, "Au": 0.02}, "cells": [{"contact_face": "(001)", "contact_strains_percent": [-3.2, -3.8], "area_angstrom2": 57.4, "formula": "C56Au34Si63V16", "electron_barrier_eV": 0.87, "hole_barrier_eV": 2.27, "interface_energy_J_per_m2": 1.28, "rough_electron_barrier_at_the_opposite_face_eV": 1.42, "k_mesh": [4, 4, 1], "largest_force_eV_per_angstrom": 0.089, "relaxation_settled": true, "thickest_mixed_layer_angstrom": 0.0, "contact_atoms": 50, "contact_atoms_over_3.6_angstrom_from_the_semiconductors": 35, "structure_from_the_learned_potential": {"lattice_angstrom": [[6.152, 5.327, 0.0], [-7.689, 2.664, 0.0], [-0.882, -0.226, 36.715]], "species": ["V", "V", "V", "Au", "Au", "Au", "Au", "Au", "Au", "V", "Au", "Au", "Au", "Au", "Au", "Au", "V", "Si", "Si", "Si", "Si", "Si", "Si", "Si", "C", "C", "C", "C", "C", "C", "C", "Si", "Si", "Si", "Si", "Si", "Si", "Si", "C", "C", "C", "C", "C", "C", "C", "Si", "Si", "Si", "Si", "Si", "Si", "Si", "C", "C", "C", "C", "C", "C", "C", "Si", "Si", "Si", "Si", "Si", "Si", "Si", "C", "C", "C", "C", "C", "C", "C", "Si", "Si", "Si", "Si", "Si", "Si", "Si", "C", "C", "C", "C", "C", "C", "C", "Si", "Si", "Si", "Si", "Si", "Si", "Si", "C", "C", "C", "C", "C", "C", "C", "Si", "Si", "Si", "Si", "Si", "Si", "Si", "C", "C", "C", "C", "C", "C", "C", "Si", "Si", "Si", "Si", "Si", "Si", "Si", "C", "C", "C", "C", "C", "C", "C", "Si", "Si", "Si", "Si", "Si", "Si", "Si", "Au", "Au", "Au", "V", "V", "Au", "Au", "Au", "Au", "Au", "Au", "Au", "V", "V", "V", "Au", "Au", "Au", "Au", "Au", "Au", "V", "V", "V", "V", "V", "V", "Au", "Au", "Au", "Au", "Au", "Au"], "cartesian_positions_angstrom": [[0.496, 4.417, -15.706], [5.095, 5.293, -15.712], [-4.11, 3.526, -15.688], [-1.552, 2.648, -15.488], [2.522, 6.222, -15.266], [3.028, 3.526, -15.263], [-2.087, 5.3, -15.127], [-0.036, 7.091, -15.199], [0.964, 1.759, -14.986], [1.505, 3.314, -12.932], [-4.191, 2.392, -12.932], [-1.793, 7.53, -12.912], [-0.226, 5.238, -12.825], [3.171, 5.284, -12.736], [-3.567, 5.169, -12.735], [-1.13, 2.454, -12.754], [-6.161, 3.943, -12.294], [-4.564, 2.649, -10.47], [6.121, 5.305, -10.443], [-0.01, 5.311, -10.412], [-3.11, 5.311, -10.377], [1.537, 2.763, -10.349], [3.078, 5.32, -10.356], [-1.493, 2.645, -10.391], [-6.144, 3.561, -9.871], [1.526, 6.219, -9.781], [-1.553, 6.203, -9.786], [-3.05, 3.53, -9.779], [-1.533, 0.876, -9.751], [-0.009, 3.57, -9.703], [3.086, 3.564, -9.691], [-6.15, 3.56, -7.923], [1.535, 6.22, -7.881], [-1.542, 6.215, -7.881], [-3.07, 3.546, -7.878], [-1.533, 0.884, -7.864], [-0.004, 3.564, -7.838], [3.079, 3.56, -7.828], [-0.004, 7.115, -7.28], [-4.616, 4.432, -7.266], [0.009, 1.774, -7.263], [-3.074, 1.774, -7.256], [-1.546, 4.446, -7.242], [1.536, 4.452, -7.235], [4.622, 4.442, -7.237], [0.005, 1.775, -5.357], [1.538, 4.446, -5.344], [-4.617, 4.435, -5.358], [4.619, 4.442, -5.346], [-3.076, 1.777, -5.354], [-1.542, 4.444, -5.348], [-0.0, 7.109, -5.364], [-6.152, 3.551, -4.725], [3.077, 3.55, -4.725], [-3.079, 3.553, -4.724], [-1.533, 6.219, -4.722], [-1.536, 0.891, -4.724], [-0.001, 3.552, -4.724], [1.536, 6.222, -4.724], [-6.152, 3.552, -2.832], [3.076, 3.552, -2.832], [-3.076, 3.552, -2.832], [-1.538, 6.215, -2.832], [-1.538, 0.888, -2.832], [0.0, 3.552, -2.832], [1.538, 6.215, -2.832], [-4.614, 2.664, -2.209], [-3.076, 5.327, -2.209], [-1.538, 2.664, -2.209], [0.0, 5.327, -2.209], [0.0, 0.0, -2.209], [1.538, 2.664, -2.209], [3.076, 5.327, -2.209], [-4.614, 2.664, -0.315], [-3.076, 5.327, -0.315], [-1.538, 2.664, -0.315], [0.0, 5.327, -0.315], [0.0, 0.0, -0.315], [1.538, 2.664, -0.315], [3.076, 5.327, -0.315], [-6.152, 3.552, 0.315], [3.076, 3.552, 0.315], [-3.076, 3.552, 0.315], [-1.538, 6.215, 0.315], [-1.538, 0.888, 0.315], [0.0, 3.552, 0.315], [1.538, 6.215, 0.315], [-6.152, 3.552, 2.203], [3.076, 3.552, 2.203], [-3.076, 3.552, 2.203], [-1.538, 6.215, 2.203], [-1.538, 0.888, 2.203], [0.0, 3.552, 2.203], [1.538, 6.215, 2.203], [0.0, 1.776, 2.826], [1.538, 4.44, 2.826], [-4.614, 4.44, 2.826], [4.614, 4.44, 2.826], [-3.076, 1.776, 2.826], [-1.538, 4.44, 2.826], [0.0, 7.103, 2.826], [-0.001, 1.772, 4.724], [1.537, 4.438, 4.713], [-4.615, 4.439, 4.714], [4.612, 4.446, 4.711], [-3.072, 1.775, 4.718], [-1.538, 4.437, 4.72], [0.002, 7.104, 4.717], [-6.148, 3.552, 5.362], [3.076, 3.553, 5.34], [-3.082, 3.55, 5.36], [-1.545, 6.219, 5.338], [-1.541, 0.887, 5.38], [0.004, 3.546, 5.362], [1.545, 6.213, 5.35], [3.085, 3.546, 7.213], [-1.549, 6.221, 7.211], [1.541, 6.203, 7.229], [-3.094, 3.553, 7.244], [-6.145, 3.553, 7.251], [0.02, 3.551, 7.249], [-1.542, 0.88, 7.277], [-0.014, 5.335, 7.807], [-1.54, 2.673, 7.86], [-3.075, 5.331, 7.857], [-7.691, 2.665, 7.871], [-4.614, 2.641, 7.896], [1.565, 2.666, 7.894], [3.072, 5.307, 7.897], [-0.126, 5.611, 9.65], [-1.634, 2.956, 9.678], [-7.351, 2.574, 9.731], [-4.955, 2.391, 9.758], [-3.177, 5.289, 9.76], [1.914, 2.831, 9.768], [2.946, 5.011, 9.768], [-3.087, 1.661, 11.144], [0.054, 2.015, 11.09], [4.833, 4.541, 11.383], [-1.419, 4.536, 11.368], [1.145, 4.694, 11.453], [-4.629, 4.039, 11.606], [-0.394, 6.674, 12.744], [-1.714, 2.577, 13.53], [2.558, 3.472, 13.373], [2.157, 6.144, 13.639], [-2.592, 5.197, 13.651], [0.796, 1.283, 13.664], [4.758, 5.246, 14.293], [-4.379, 3.405, 14.379], [0.184, 4.418, 14.325], [3.742, 4.307, 16.64], [-0.892, 3.425, 16.621], [-5.555, 2.56, 16.67], [-1.396, 6.159, 15.943], [1.659, 2.585, 16.011], [-2.991, 1.681, 16.058], [-3.479, 4.339, 16.131], [-0.444, 0.788, 16.011], [1.11, 5.21, 16.077], [4.842, 4.062, 19.318], [0.196, 3.19, 19.318], [-4.397, 2.324, 19.235], [-2.365, 4.067, 18.877], [0.718, 0.497, 19.077], [2.256, 4.933, 18.915], [-4.9, 4.926, 18.635], [-1.776, 1.342, 18.563], [-0.264, 5.821, 18.601]]}, "structure_relaxed_in_r2scan": {"lattice_angstrom": [[6.152, 5.327, 0.0], [-7.689, 2.664, 0.0], [-0.196, -0.152, 36.551]], "species": ["V", "V", "V", "Au", "Au", "Au", "Au", "Au", "Au", "V", "Au", "Au", "Au", "Au", "Au", "Au", "V", "Si", "Si", "Si", "Si", "Si", "Si", "Si", "C", "C", "C", "C", "C", "C", "C", "Si", "Si", "Si", "Si", "Si", "Si", "Si", "C", "C", "C", "C", "C", "C", "C", "Si", "Si", "Si", "Si", "Si", "Si", "Si", "C", "C", "C", "C", "C", "C", "C", "Si", "Si", "Si", "Si", "Si", "Si", "Si", "C", "C", "C", "C", "C", "C", "C", "Si", "Si", "Si", "Si", "Si", "Si", "Si", "C", "C", "C", "C", "C", "C", "C", "Si", "Si", "Si", "Si", "Si", "Si", "Si", "C", "C", "C", "C", "C", "C", "C", "Si", "Si", "Si", "Si", "Si", "Si", "Si", "C", "C", "C", "C", "C", "C", "C", "Si", "Si", "Si", "Si", "Si", "Si", "Si", "C", "C", "C", "C", "C", "C", "C", "Si", "Si", "Si", "Si", "Si", "Si", "Si", "Au", "Au", "Au", "V", "V", "Au", "Au", "Au", "Au", "Au", "Au", "Au", "V", "V", "V", "Au", "Au", "Au", "Au", "Au", "Au", "V", "V", "V", "V", "V", "V", "Au", "Au", "Au", "Au", "Au", "Au"], "cartesian_positions_angstrom": [[0.392, 4.371, -15.832], [4.99, 5.279, -15.628], [-4.213, 3.55, -15.714], [-1.658, 2.663, -15.458], [2.459, 6.252, -15.226], [2.961, 3.542, -15.226], [-2.112, 5.314, -15.037], [-0.074, 7.115, -15.121], [0.884, 1.795, -14.838], [1.475, 3.323, -12.852], [-4.179, 2.377, -12.878], [-1.818, 7.516, -12.894], [-0.147, 5.32, -12.8], [3.169, 5.261, -12.75], [-3.59, 5.164, -12.719], [-1.167, 2.521, -12.747], [-6.167, 3.87, -12.23], [-4.55, 2.63, -10.445], [6.101, 5.292, -10.446], [0.006, 5.307, -10.412], [-3.117, 5.3, -10.373], [1.541, 2.765, -10.337], [3.077, 5.315, -10.374], [-1.488, 2.649, -10.395], [-6.143, 3.552, -9.891], [1.535, 6.207, -9.762], [-1.551, 6.192, -9.786], [-3.051, 3.529, -9.763], [-1.533, 0.879, -9.749], [-0.007, 3.571, -9.693], [3.091, 3.563, -9.683], [-6.15, 3.551, -7.928], [1.54, 6.213, -7.876], [-1.545, 6.207, -7.884], [-3.066, 3.542, -7.873], [-1.533, 0.881, -7.869], [-0.001, 3.562, -7.837], [3.081, 3.557, -7.828], [-0.003, 7.109, -7.277], [-4.618, 4.427, -7.262], [0.012, 1.771, -7.259], [-3.072, 1.771, -7.244], [-1.543, 4.442, -7.231], [1.539, 4.446, -7.222], [4.624, 4.438, -7.229], [0.004, 1.772, -5.358], [1.538, 4.445, -5.342], [-4.617, 4.432, -5.359], [4.619, 4.44, -5.345], [-3.075, 1.775, -5.353], [-1.542, 4.442, -5.347], [-0.001, 7.108, -5.365], [-6.152, 3.55, -4.721], [3.077, 3.547, -4.72], [-3.077, 3.551, -4.718], [-1.533, 6.217, -4.717], [-1.536, 0.889, -4.718], [-0.001, 3.55, -4.719], [1.536, 6.22, -4.719], [-6.152, 3.552, -2.832], [3.076, 3.552, -2.832], [-3.076, 3.552, -2.832], [-1.538, 6.215, -2.832], [-1.538, 0.888, -2.832], [0.0, 3.552, -2.832], [1.538, 6.215, -2.832], [-4.614, 2.664, -2.209], [-3.076, 5.327, -2.209], [-1.538, 2.664, -2.209], [0.0, 5.327, -2.209], [0.0, 0.0, -2.209], [1.538, 2.664, -2.209], [3.076, 5.327, -2.209], [-4.614, 2.664, -0.315], [-3.076, 5.327, -0.315], [-1.538, 2.664, -0.315], [0.0, 5.327, -0.315], [0.0, 0.0, -0.315], [1.538, 2.664, -0.315], [3.076, 5.327, -0.315], [-6.152, 3.552, 0.315], [3.076, 3.552, 0.315], [-3.076, 3.552, 0.315], [-1.538, 6.215, 0.315], [-1.538, 0.888, 0.315], [0.0, 3.552, 0.315], [1.538, 6.215, 0.315], [-6.152, 3.552, 2.203], [3.076, 3.552, 2.203], [-3.076, 3.552, 2.203], [-1.538, 6.215, 2.203], [-1.538, 0.888, 2.203], [0.0, 3.552, 2.203], [1.538, 6.215, 2.203], [0.0, 1.776, 2.826], [1.538, 4.44, 2.826], [-4.614, 4.44, 2.826], [4.614, 4.44, 2.826], [-3.076, 1.776, 2.826], [-1.538, 4.44, 2.826], [0.0, 7.103, 2.826], [0.001, 1.773, 4.73], [1.535, 4.438, 4.713], [-4.614, 4.437, 4.717], [4.612, 4.448, 4.714], [-3.072, 1.773, 4.72], [-1.54, 4.437, 4.723], [0.001, 7.104, 4.719], [-6.147, 3.552, 5.369], [3.074, 3.554, 5.334], [-3.081, 3.546, 5.361], [-1.547, 6.22, 5.333], [-1.54, 0.89, 5.384], [0.003, 3.547, 5.364], [1.546, 6.214, 5.341], [3.082, 3.55, 7.207], [-1.55, 6.223, 7.206], [1.546, 6.209, 7.219], [-3.089, 3.551, 7.251], [-6.143, 3.553, 7.264], [0.015, 3.557, 7.258], [-1.54, 0.888, 7.294], [-0.008, 5.35, 7.789], [-1.538, 2.681, 7.882], [-3.082, 5.333, 7.839], [-7.689, 2.662, 7.883], [-4.61, 2.636, 7.902], [1.563, 2.67, 7.895], [3.069, 5.309, 7.893], [-0.1, 5.612, 9.634], [-1.628, 2.975, 9.71], [-7.378, 2.581, 9.756], [-4.912, 2.315, 9.773], [-3.194, 5.322, 9.738], [1.913, 2.848, 9.774], [2.956, 5.002, 9.766], [-3.035, 1.637, 11.216], [0.072, 2.051, 11.115], [4.832, 4.512, 11.393], [-1.383, 4.632, 11.326], [1.164, 4.734, 11.477], [-4.638, 4.017, 11.494], [-0.482, 6.65, 12.98], [-1.846, 2.388, 13.692], [2.513, 3.309, 13.369], [2.093, 5.972, 13.655], [-2.671, 4.998, 13.55], [0.683, 1.259, 13.713], [4.662, 5.063, 14.17], [-4.5, 3.217, 14.197], [0.077, 4.186, 14.07], [3.658, 4.245, 16.568], [-1.036, 3.398, 16.475], [-5.714, 2.544, 16.578], [-1.508, 6.068, 15.837], [1.528, 2.563, 16.034], [-3.165, 1.612, 16.12], [-3.658, 4.251, 16.02], [-0.579, 0.705, 15.976], [0.99, 5.139, 15.973], [4.814, 3.992, 19.239], [0.181, 3.142, 19.1], [-4.433, 2.221, 19.047], [-2.41, 3.984, 18.789], [0.713, 0.428, 19.088], [2.213, 4.862, 18.826], [-4.946, 4.843, 18.536], [-1.8, 1.237, 18.463], [-0.341, 5.761, 18.421]]}}], "notes_on_the_results": {"notes": ["the search could add or remove atoms at the chemical potentials given, as if from a reservoir, and the interface energy includes what that gained; had the two crystals been their only source, with pure elements left over, the same cells would give 1.64 J/m², or less if those elements reacted in turn"]}, "run_times": ["structure search with the learned potential PET-MAD, 3 runs (169 to 220 atoms): 1,025 to 1,040 s each on 16 vCPUs (AMD EPYC).", "r²SCAN relaxation in our DFT code (169 atoms): 685 s on 16 vCPUs (AMD EPYC).", "r²SCAN single point in our DFT code (169 atoms): 1,232 s on 16 vCPUs (AMD EPYC)."]}